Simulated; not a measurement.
{"material": "amorphous Ga₀.₆Ba₀.₄O₁.₃ on GaN", "family": "amorphous insulators on GaN and silicon carbide", "design": {"channel": "GaN", "host": "Ga", "guest": "Ba", "share": 0.4, "nitrogen": 0}, "what": "one periodic stack of amorphous Ga₀.₆Ba₀.₄O₁.₃ and GaN(0001), with two interfaces", "formula": "Ba20Ga150H18N120O74", "method": "Quenched from the melt with the learned potential PET-MAD, and partly relaxed in r²SCAN with the channel's inner planes held. The barriers use this stack's line-up, HSE06 edges for the channel, and dielectric-dependent PBE0 edges for the vibrating glass. The channel is two mirrored halves, whose backs are capped with hydrogen and face each other across a gap.", "check_against_measurements": {"summary": "Barriers for holes were compared with 18 photoemission values from three groups, mostly of simple oxides on GaN. A change of insulator within one group's values was 0.63 eV off, against 1.03 eV for predicting no change, but among the metal oxides alone it was hardly better than predicting no change. Barriers for electrons failed the same check (1.6 eV off, no better than no change), and oxynitrides, the interface's own dipole and the other properties are unchecked.", "properties": {"barrier for holes": {"bar": "missed, with an error in a change of 0.63 eV, where 0.5 was allowed and predicting no change gives 1.03", "least_change_taken_as_resolved": "0.65 eV"}}, "failed": {"barrier for electrons": "an error in a change of 1.63 eV, against a bar of 0.50 and 1.60 for predicting no change"}}, "known_limit": "Against 12 measured cases on GaN and SiC, ten of this method's conduction edges were within about 0.8 eV, as often high as low. MgO's was about 3 eV too low, and that of an oxide of Al and Ti 1.5 eV too high. So a change in the barrier for electrons between insulators was no better than predicting none.", "caveats": ["By our own rule, a cell is partly crystallised if its cations' strongest Bragg peak is over half a perfect crystal's. Glassy ones have 0.15 to 0.4 of it, and some lie between.", "The hybrid's gaps of these glasses can miss those of real films by about 2 eV either way. Silica's is 9.9 eV against a measured 8.9 (Afanas'ev and Stesmans, 2000), and MgO's barriers on GaN are 2.3 eV for holes and 0.1 for electrons, against a measured 1.2 and 2.8 (Supardan and colleagues, 2019)."], "against_photoemission": "This very pair wasn't compared. In the check's Ga₂O₃ on GaN, the insulator's conduction edge over the channel's valence edge is 0.38 eV below one group's measured value, and the barrier for holes is within 0.1 eV of one group's measured value. This design may miss by another amount.", "quench_ps": 13.8, "partly_crystallised": false, "strongest_bragg_peak_of_the_cations": 0.182, "barriers_ev": {"electrons": 0.596, "holes": 1.429}, "r2scan_gap_at_one_k_point_ev": 1.866, "largest_force_left_ev_angstrom": 0.235, "structure_from_learned_potential": {"lattice_angstrom": [[9.567, 5.524, 0.0], [-9.567, 5.524, 0.0], [0.0, 0.0, 50.069]], "sites_fractional": [["Ga", 0.9988, 0.4978, 0.5589], ["Ga", 0.1704, 0.8281, 0.5623], ["Ga", 0.0005, 0.004, 0.563], ["Ga", 0.1683, 0.3322, 0.5614], ["Ga", 0.3406, 0.6668, 0.5627], ["Ga", 0.3297, 0.1552, 0.5592], ["Ga", 0.4977, 0.4962, 0.5513], ["Ga", 0.6696, 0.8376, 0.5582], ["Ga", 0.5039, 0.999, 0.5589], ["Ga", 0.6651, 0.3345, 0.5624], ["Ga", 0.8355, 0.6696, 0.561], ["Ga", 0.8349, 0.1689, 0.5604], ["N", 0.171, 0.6638, 0.5482], ["N", 0.3342, 0.9919, 0.5465], ["N", 0.1677, 0.1657, 0.5479], ["N", 0.3312, 0.4973, 0.5467], ["N", 0.501, 0.8321, 0.5467], ["N", 0.4972, 0.3278, 0.5473], ["N", 0.6666, 0.666, 0.5472], ["N", 0.8375, 0.0036, 0.5469], ["N", 0.6687, 0.1709, 0.5481], ["N", 0.8303, 0.5007, 0.5473], ["N", 0.0044, 0.8368, 0.5495], ["N", 0.0019, 0.3316, 0.5473], ["Ga", 0.1677, 0.6671, 0.5092], ["Ga", 0.3329, 0.9977, 0.5082], ["Ga", 0.1661, 0.1663, 0.5091], ["Ga", 0.3299, 0.4997, 0.5077], ["Ga", 0.4991, 0.8326, 0.5083], ["Ga", 0.5, 0.3299, 0.5077], ["Ga", 0.6693, 0.6688, 0.5075], ["Ga", 0.8353, 0.0016, 0.5084], ["Ga", 0.6675, 0.1676, 0.5088], ["Ga", 0.8327, 0.5, 0.5088], ["Ga", 0.0018, 0.8349, 0.5097], ["Ga", 0.0001, 0.3328, 0.5086], ["N", 0.0, 0.5, 0.4957], ["N", 0.1667, 0.8333, 0.4957], ["N", 0.0, 0.0, 0.4957], ["N", 0.1667, 0.3333, 0.4957], ["N", 0.3333, 0.6667, 0.4957], ["N", 0.3333, 0.1667, 0.4957], ["N", 0.5, 0.5, 0.4957], ["N", 0.6667, 0.8333, 0.4957], ["N", 0.5, 0.0, 0.4957], ["N", 0.6667, 0.3333, 0.4957], ["N", 0.8333, 0.6667, 0.4957], ["N", 0.8333, 0.1667, 0.4957], ["Ga", 0.0, 0.5, 0.4566], ["Ga", 0.1667, 0.8333, 0.4566], ["Ga", 0.0, 0.0, 0.4566], ["Ga", 0.1667, 0.3333, 0.4566], ["Ga", 0.3333, 0.6667, 0.4566], ["Ga", 0.3333, 0.1667, 0.4566], ["Ga", 0.5, 0.5, 0.4566], ["Ga", 0.6667, 0.8333, 0.4566], ["Ga", 0.5, 0.0, 0.4566], ["Ga", 0.6667, 0.3333, 0.4566], ["Ga", 0.8333, 0.6667, 0.4566], ["Ga", 0.8333, 0.1667, 0.4566], ["N", 0.1667, 0.6667, 0.4438], ["N", 0.3333, 1.0, 0.4438], ["N", 0.1667, 0.1667, 0.4438], ["N", 0.3333, 0.5, 0.4438], ["N", 0.5, 0.8333, 0.4438], ["N", 0.5, 0.3333, 0.4438], ["N", 0.6667, 0.6667, 0.4438], ["N", 0.8333, 1.0, 0.4438], ["N", 0.6667, 0.1667, 0.4438], ["N", 0.8333, 0.5, 0.4438], ["N", 0.0, 0.8333, 0.4438], ["N", 1.0, 0.3333, 0.4438], ["Ga", 0.1667, 0.6667, 0.4048], ["Ga", 0.3333, 1.0, 0.4048], ["Ga", 0.1667, 0.1667, 0.4048], ["Ga", 0.3333, 0.5, 0.4048], ["Ga", 0.5, 0.8333, 0.4048], ["Ga", 0.5, 0.3333, 0.4048], ["Ga", 0.6667, 0.6667, 0.4048], ["Ga", 0.8333, 1.0, 0.4048], ["Ga", 0.6667, 0.1667, 0.4048], ["Ga", 0.8333, 0.5, 0.4048], ["Ga", 0.0, 0.8333, 0.4048], ["Ga", 1.0, 0.3333, 0.4048], ["N", 0.0, 0.5, 0.392], ["N", 0.1667, 0.8333, 0.392], ["N", 0.0, 0.0, 0.392], ["N", 0.1667, 0.3333, 0.392], ["N", 0.3333, 0.6667, 0.392], ["N", 0.3333, 0.1667, 0.392], ["N", 0.5, 0.5, 0.392], ["N", 0.6667, 0.8333, 0.392], ["N", 0.5, 0.0, 0.392], ["N", 0.6667, 0.3333, 0.392], ["N", 0.8333, 0.6667, 0.392], ["N", 0.8333, 0.1667, 0.392], ["Ga", 0.0, 0.5, 0.3529], ["Ga", 0.1667, 0.8333, 0.3529], ["Ga", 0.0, 0.0, 0.3529], ["Ga", 0.1667, 0.3333, 0.3529], ["Ga", 0.3333, 0.6667, 0.3529], ["Ga", 0.3333, 0.1667, 0.3529], ["Ga", 0.5, 0.5, 0.3529], ["Ga", 0.6667, 0.8333, 0.3529], ["Ga", 0.5, 0.0, 0.3529], ["Ga", 0.6667, 0.3333, 0.3529], ["Ga", 0.8333, 0.6667, 0.3529], ["Ga", 0.8333, 0.1667, 0.3529], ["N", 0.1667, 0.6667, 0.3401], ["N", 0.3333, 1.0, 0.3401], ["N", 0.1667, 0.1667, 0.3401], ["N", 0.3333, 0.5, 0.3401], ["N", 0.5, 0.8333, 0.3401], ["N", 0.5, 0.3333, 0.3401], ["N", 0.6667, 0.6667, 0.3401], ["N", 0.8333, 1.0, 0.3401], ["N", 0.6667, 0.1667, 0.3401], ["N", 0.8333, 0.5, 0.3401], ["N", 0.0, 0.8333, 0.3401], ["N", 1.0, 0.3333, 0.3401], ["H", 0.3333, 1.0, 0.3197], ["H", 0.1667, 0.1667, 0.3197], ["H", 0.3333, 0.5, 0.3197], ["H", 0.5, 0.8333, 0.3197], ["H", 0.6667, 0.6667, 0.3197], ["H", 0.6667, 0.1667, 0.3197], ["H", 0.8333, 0.5, 0.3197], ["H", 0.0, 0.8333, 0.3197], ["H", 1.0, 0.3333, 0.3197], ["Ga", 0.9989, 0.5006, 0.9986], ["Ga", 0.1676, 0.8358, 0.9978], ["Ga", 0.9994, 0.9998, 0.0007], ["Ga", 0.168, 0.336, 0.0003], ["Ga", 0.3358, 0.6723, 0.9983], ["Ga", 0.3312, 0.1657, 0.003], ["Ga", 0.5022, 0.5033, 0.0026], ["Ga", 0.664, 0.8348, 0.9991], ["Ga", 0.5008, 0.9992, 0.0002], ["Ga", 0.6644, 0.3348, 0.0024], ["Ga", 0.8355, 0.6704, 0.9994], ["Ga", 0.8347, 0.1695, 0.0026], ["N", 0.1655, 0.6673, 0.0112], ["N", 0.3346, 0.9992, 0.0128], ["N", 0.1644, 0.167, 0.0132], ["N", 0.3336, 0.5053, 0.013], ["N", 0.501, 0.8352, 0.0128], ["N", 0.4989, 0.3333, 0.0146], ["N", 0.6697, 0.6729, 0.0127], ["N", 0.8314, 0.9997, 0.0127], ["N", 0.6655, 0.1665, 0.0136], ["N", 0.8332, 0.5018, 0.0125], ["N", 0.0021, 0.8354, 0.013], ["N", 0.0021, 0.3366, 0.0131], ["Ga", 0.1667, 0.6669, 0.0507], ["Ga", 0.3331, 0.9988, 0.0518], ["Ga", 0.1659, 0.1667, 0.0522], ["Ga", 0.333, 0.5012, 0.0517], ["Ga", 0.5001, 0.8331, 0.0517], ["Ga", 0.5001, 0.3334, 0.0529], ["Ga", 0.668, 0.6683, 0.0518], ["Ga", 0.8328, 0.9991, 0.0519], ["Ga", 0.6659, 0.166, 0.0523], ["Ga", 0.8343, 0.501, 0.0516], ["Ga", 0.0008, 0.8334, 0.0516], ["Ga", 0.0011, 0.3347, 0.0519], ["N", 0.0, 0.5, 0.0647], ["N", 0.1667, 0.8333, 0.0647], ["N", 0.0, 0.0, 0.0647], ["N", 0.1667, 0.3333, 0.0647], ["N", 0.3333, 0.6667, 0.0647], ["N", 0.3333, 0.1667, 0.0647], ["N", 0.5, 0.5, 0.0647], ["N", 0.6667, 0.8333, 0.0647], ["N", 0.5, 0.0, 0.0647], ["N", 0.6667, 0.3333, 0.0647], ["N", 0.8333, 0.6667, 0.0647], ["N", 0.8333, 0.1667, 0.0647], ["Ga", 0.0, 0.5, 0.1037], ["Ga", 0.1667, 0.8333, 0.1037], ["Ga", 0.0, 0.0, 0.1037], ["Ga", 0.1667, 0.3333, 0.1037], ["Ga", 0.3333, 0.6667, 0.1037], ["Ga", 0.3333, 0.1667, 0.1037], ["Ga", 0.5, 0.5, 0.1037], ["Ga", 0.6667, 0.8333, 0.1037], ["Ga", 0.5, 0.0, 0.1037], ["Ga", 0.6667, 0.3333, 0.1037], ["Ga", 0.8333, 0.6667, 0.1037], ["Ga", 0.8333, 0.1667, 0.1037], ["N", 0.1667, 0.6667, 0.1165], ["N", 0.3333, 1.0, 0.1165], ["N", 0.1667, 0.1667, 0.1165], ["N", 0.3333, 0.5, 0.1165], ["N", 0.5, 0.8333, 0.1165], ["N", 0.5, 0.3333, 0.1165], ["N", 0.6667, 0.6667, 0.1165], ["N", 0.8333, 1.0, 0.1165], ["N", 0.6667, 0.1667, 0.1165], ["N", 0.8333, 0.5, 0.1165], ["N", 0.0, 0.8333, 0.1165], ["N", 1.0, 0.3333, 0.1165], ["Ga", 0.1667, 0.6667, 0.1556], ["Ga", 0.3333, 1.0, 0.1556], ["Ga", 0.1667, 0.1667, 0.1556], ["Ga", 0.3333, 0.5, 0.1556], ["Ga", 0.5, 0.8333, 0.1556], ["Ga", 0.5, 0.3333, 0.1556], ["Ga", 0.6667, 0.6667, 0.1556], ["Ga", 0.8333, 1.0, 0.1556], ["Ga", 0.6667, 0.1667, 0.1556], ["Ga", 0.8333, 0.5, 0.1556], ["Ga", 0.0, 0.8333, 0.1556], ["Ga", 1.0, 0.3333, 0.1556], ["N", 0.0, 0.5, 0.1684], ["N", 0.1667, 0.8333, 0.1684], ["N", 0.0, 0.0, 0.1684], ["N", 0.1667, 0.3333, 0.1684], ["N", 0.3333, 0.6667, 0.1684], ["N", 0.3333, 0.1667, 0.1684], ["N", 0.5, 0.5, 0.1684], ["N", 0.6667, 0.8333, 0.1684], ["N", 0.5, 0.0, 0.1684], ["N", 0.6667, 0.3333, 0.1684], ["N", 0.8333, 0.6667, 0.1684], ["N", 0.8333, 0.1667, 0.1684], ["Ga", 0.0, 0.5, 0.2075], ["Ga", 0.1667, 0.8333, 0.2075], ["Ga", 0.0, 0.0, 0.2075], ["Ga", 0.1667, 0.3333, 0.2075], ["Ga", 0.3333, 0.6667, 0.2075], ["Ga", 0.3333, 0.1667, 0.2075], ["Ga", 0.5, 0.5, 0.2075], ["Ga", 0.6667, 0.8333, 0.2075], ["Ga", 0.5, 0.0, 0.2075], ["Ga", 0.6667, 0.3333, 0.2075], ["Ga", 0.8333, 0.6667, 0.2075], ["Ga", 0.8333, 0.1667, 0.2075], ["N", 0.1667, 0.6667, 0.2203], ["N", 0.3333, 1.0, 0.2203], ["N", 0.1667, 0.1667, 0.2203], ["N", 0.3333, 0.5, 0.2203], ["N", 0.5, 0.8333, 0.2203], ["N", 0.5, 0.3333, 0.2203], ["N", 0.6667, 0.6667, 0.2203], ["N", 0.8333, 1.0, 0.2203], ["N", 0.6667, 0.1667, 0.2203], ["N", 0.8333, 0.5, 0.2203], ["N", 0.0, 0.8333, 0.2203], ["N", 1.0, 0.3333, 0.2203], ["H", 0.3333, 1.0, 0.2406], ["H", 0.1667, 0.1667, 0.2406], ["H", 0.3333, 0.5, 0.2406], ["H", 0.5, 0.8333, 0.2406], ["H", 0.6667, 0.6667, 0.2406], ["H", 0.6667, 0.1667, 0.2406], ["H", 0.8333, 0.5, 0.2406], ["H", 0.0, 0.8333, 0.2406], ["H", 1.0, 0.3333, 0.2406], ["O", 0.6562, 0.3613, 0.5988], ["Ga", 0.5964, 0.0331, 0.7351], ["Ga", 0.6017, 0.1818, 0.8966], ["O", 0.7777, 0.751, 0.8497], ["O", 0.9801, 0.4716, 0.9617], ["Ga", 0.2454, 0.2777, 0.7221], ["Ba", 0.7503, 0.8859, 0.6874], ["O", 0.5009, 0.9782, 0.9061], ["O", 0.7076, 0.123, 0.8713], ["O", 0.9731, 0.9862, 0.9635], ["Ba", 0.2448, 0.9743, 0.8929], ["Ga", 0.0028, 0.8375, 0.9483], ["Ga", 0.799, 0.5564, 0.6712], ["O", 0.346, 0.4217, 0.7467], ["O", 0.5401, 0.5235, 0.8768], ["Ba", 0.9114, 0.3137, 0.7293], ["Ba", 0.5739, 0.6348, 0.6186], ["O", 0.5201, 0.9971, 0.5965], ["Ba", 0.1979, 0.5116, 0.9293], ["O", 0.4338, 0.9955, 0.8494], ["Ga", 0.8501, 0.1835, 0.8967], ["O", 0.637, 0.2302, 0.8132], ["O", 0.0921, 0.5532, 0.7542], ["O", 0.3739, 0.6471, 0.5972], ["O", 0.3666, 0.1895, 0.8181], ["O", 0.9715, 0.4845, 0.5945], ["O", 0.5264, 0.6126, 0.7052], ["O", 0.3898, 0.6648, 0.7888], ["O", 0.6414, 0.891, 0.7335], ["O", 0.8414, 0.4558, 0.6951], ["Ba", 0.4978, 0.2265, 0.7666], ["Ga", 0.1804, 0.0953, 0.8273], ["O", 0.3346, 0.117, 0.5941], ["O", 0.1642, 0.8598, 0.962], ["O", 0.1058, 0.2151, 0.8361], ["O", 0.257, 0.2144, 0.8793], ["Ga", 0.351, 0.3435, 0.9528], ["Ga", 0.5569, 0.6779, 0.7967], ["O", 0.1141, 0.9412, 0.8485], ["Ba", 0.7477, 0.2386, 0.658], ["Ba", 0.3624, 0.8721, 0.801], ["O", 0.1093, 0.2909, 0.7032], ["O", 0.0239, 0.3088, 0.8867], ["O", 0.5095, 0.4906, 0.9668], ["Ba", 0.8257, 0.1317, 0.8026], ["O", 0.518, 0.7863, 0.8567], ["Ga", 0.4638, 0.47, 0.6806], ["O", 0.7769, 0.2817, 0.9152], ["O", 0.118, 0.6952, 0.8112], ["O", 0.1404, 0.1185, 0.6564], ["Ba", 0.8755, 0.6294, 0.7324], ["Ga", 0.4354, 0.334, 0.8912], ["O", 0.868, 0.7405, 0.6799], ["Ba", 0.2379, 0.3895, 0.7945], ["Ga", 0.3559, 0.9773, 0.6112], ["Ga", 0.4925, 0.8453, 0.9405], ["Ga", 0.0594, 0.0636, 0.7607], ["O", 0.8465, 0.6865, 0.9632], ["Ba", 0.9188, 0.9486, 0.8743], ["O", 0.6583, 0.308, 0.965], ["Ba", 0.0307, 0.8722, 0.634], ["O", 0.2655, 0.5085, 0.8696], ["O", 0.5001, 0.0046, 0.9618], ["Ba", 0.9212, 0.7788, 0.8083], ["Ga", 0.6734, 0.9877, 0.6111], ["O", 0.7844, 0.5044, 0.8422], ["Ba", 0.3516, 0.678, 0.7368], ["Ga", 0.5393, 0.9439, 0.8706], ["Ga", 0.1723, 0.313, 0.8678], ["Ga", 0.4981, 0.1798, 0.8384], ["Ga", 0.6561, 0.5687, 0.846], ["O", 0.3164, 0.4471, 0.6583], ["O", 0.1005, 0.0262, 0.7943], ["O", 0.6287, 0.1079, 0.7015], ["Ga", 0.449, 0.6345, 0.8786], ["O", 0.1908, 0.3386, 0.9639], ["O", 0.8239, 0.6661, 0.5978], ["O", 0.2108, 0.1149, 0.7384], ["O", 0.6279, 0.4278, 0.7371], ["Ga", 0.4884, 0.159, 0.9518], ["O", 0.9539, 0.4033, 0.8124], ["Ba", 0.1648, 0.55, 0.6273], ["O", 0.3836, 0.4088, 0.919], ["O", 0.5398, 0.5339, 0.8169], ["Ga", 0.1415, 0.275, 0.6674], ["O", 0.8255, 0.03, 0.9146], ["O", 0.9097, 0.8909, 0.7497], ["O", 0.4783, 0.2118, 0.9179], ["O", 0.6871, 0.85, 0.5942], ["O", 0.8292, 0.1566, 0.5981], ["O", 0.4087, 0.9472, 0.7449], ["O", 0.4689, 0.7111, 0.9134], ["O", 0.1642, 0.3329, 0.598], ["Ga", 0.8302, 0.5075, 0.6081], ["Ga", 0.7335, 0.85, 0.7583], ["Ba", 0.3785, 0.2614, 0.6324], ["O", 0.6606, 0.8619, 0.9603], ["Ga", 0.5334, 0.5181, 0.7361], ["O", 0.8906, 0.5345, 0.6424], ["O", 0.5449, 0.271, 0.8711], ["O", 0.3539, 0.7059, 0.9621], ["O", 0.8439, 0.5285, 0.7831], ["O", 0.3459, 0.181, 0.9656], ["Ga", 0.8351, 0.0169, 0.9502], ["Ba", 0.3558, 0.0523, 0.6967], ["Ba", 0.657, 0.6351, 0.9288], ["O", 0.3806, 0.2982, 0.6972], ["O", 0.0194, 0.2046, 0.7656], ["O", 0.0018, 0.0293, 0.5996], ["O", 0.0012, 0.2706, 0.6456], ["O", 0.7064, 0.8631, 0.795], ["O", 0.6086, 0.4852, 0.6594], ["Ba", 0.0429, 0.5521, 0.8545], ["O", 0.195, 0.8206, 0.5992], ["O", 0.9933, 0.8434, 0.9124], ["Ga", 0.8197, 0.3205, 0.951], ["O", 0.7007, 0.1587, 0.7612], ["Ga", 0.0038, 0.1871, 0.6129], ["Ga", 0.0274, 0.5552, 0.7868], ["Ga", 0.7807, 0.4093, 0.8121], ["O", 0.6223, 0.6559, 0.7619], ["O", 0.3557, 0.0151, 0.6463], ["O", 0.8363, 0.171, 0.9651], ["O", 0.6839, 0.9686, 0.6463]]}, "structure_after_r2scan": {"lattice_angstrom": [[9.567, 5.524, 0.0], [-9.567, 5.524, 0.0], [0.0, 0.0, 50.069]], "sites_fractional": [["Ga", 0.9981, 0.4986, 0.5591], ["Ga", 0.1721, 0.8289, 0.5622], ["Ga", 0.0001, 0.003, 0.5617], ["Ga", 0.1674, 0.3312, 0.5619], ["Ga", 0.3424, 0.6657, 0.5633], ["Ga", 0.3298, 0.1563, 0.5588], ["Ga", 0.4995, 0.4988, 0.5532], ["Ga", 0.6694, 0.8366, 0.5586], ["Ga", 0.5037, 0.9989, 0.5592], ["Ga", 0.665, 0.3328, 0.5622], ["Ga", 0.8344, 0.6697, 0.5606], ["Ga", 0.837, 0.1684, 0.561], ["N", 0.1721, 0.6636, 0.5485], ["N", 0.3351, 0.9929, 0.5465], ["N", 0.168, 0.1665, 0.5475], ["N", 0.3314, 0.4963, 0.5472], ["N", 0.5006, 0.8318, 0.5469], ["N", 0.4982, 0.3296, 0.5475], ["N", 0.6673, 0.6672, 0.5469], ["N", 0.8365, 0.003, 0.5466], ["N", 0.6697, 0.1695, 0.5482], ["N", 0.8297, 0.5003, 0.5472], ["N", 0.0051, 0.8356, 0.5492], ["N", 0.0021, 0.3324, 0.5477], ["Ga", 0.1681, 0.667, 0.5095], ["Ga", 0.3331, 0.9978, 0.5082], ["Ga", 0.1661, 0.1668, 0.5089], ["Ga", 0.3303, 0.4996, 0.5082], ["Ga", 0.4991, 0.8326, 0.5086], ["Ga", 0.5002, 0.331, 0.508], ["Ga", 0.6688, 0.6685, 0.5077], ["Ga", 0.8347, 0.0014, 0.5084], ["Ga", 0.6678, 0.1674, 0.509], ["Ga", 0.8326, 0.5, 0.5087], ["Ga", 0.0018, 0.8346, 0.5096], ["Ga", 0.0001, 0.3327, 0.5089], ["N", 0.0, 0.5, 0.4957], ["N", 0.1667, 0.8333, 0.4957], ["N", 0.0, 0.0, 0.4957], ["N", 0.1667, 0.3333, 0.4957], ["N", 0.3333, 0.6667, 0.4957], ["N", 0.3333, 0.1667, 0.4957], ["N", 0.5, 0.5, 0.4957], ["N", 0.6667, 0.8333, 0.4957], ["N", 0.5, 0.0, 0.4957], ["N", 0.6667, 0.3333, 0.4957], ["N", 0.8333, 0.6667, 0.4957], ["N", 0.8333, 0.1667, 0.4957], ["Ga", 0.0, 0.5, 0.4566], ["Ga", 0.1667, 0.8333, 0.4566], ["Ga", 0.0, 0.0, 0.4566], ["Ga", 0.1667, 0.3333, 0.4566], ["Ga", 0.3333, 0.6667, 0.4566], ["Ga", 0.3333, 0.1667, 0.4566], ["Ga", 0.5, 0.5, 0.4566], ["Ga", 0.6667, 0.8333, 0.4566], ["Ga", 0.5, 0.0, 0.4566], ["Ga", 0.6667, 0.3333, 0.4566], ["Ga", 0.8333, 0.6667, 0.4566], ["Ga", 0.8333, 0.1667, 0.4566], ["N", 0.1667, 0.6667, 0.4438], ["N", 0.3333, 1.0, 0.4438], ["N", 0.1667, 0.1667, 0.4438], ["N", 0.3333, 0.5, 0.4438], ["N", 0.5, 0.8333, 0.4438], ["N", 0.5, 0.3333, 0.4438], ["N", 0.6667, 0.6667, 0.4438], ["N", 0.8333, 1.0, 0.4438], ["N", 0.6667, 0.1667, 0.4438], ["N", 0.8333, 0.5, 0.4438], ["N", 0.0, 0.8333, 0.4438], ["N", 1.0, 0.3333, 0.4438], ["Ga", 0.1667, 0.6667, 0.4048], ["Ga", 0.3333, 1.0, 0.4048], ["Ga", 0.1667, 0.1667, 0.4048], ["Ga", 0.3333, 0.5, 0.4048], ["Ga", 0.5, 0.8333, 0.4048], ["Ga", 0.5, 0.3333, 0.4048], ["Ga", 0.6667, 0.6667, 0.4048], ["Ga", 0.8333, 1.0, 0.4048], ["Ga", 0.6667, 0.1667, 0.4048], ["Ga", 0.8333, 0.5, 0.4048], ["Ga", 0.0, 0.8333, 0.4048], ["Ga", 1.0, 0.3333, 0.4048], ["N", 0.0, 0.5, 0.392], ["N", 0.1667, 0.8333, 0.392], ["N", 0.0, 0.0, 0.392], ["N", 0.1667, 0.3333, 0.392], ["N", 0.3333, 0.6667, 0.392], ["N", 0.3333, 0.1667, 0.392], ["N", 0.5, 0.5, 0.392], ["N", 0.6667, 0.8333, 0.392], ["N", 0.5, 0.0, 0.392], ["N", 0.6667, 0.3333, 0.392], ["N", 0.8333, 0.6667, 0.392], ["N", 0.8333, 0.1667, 0.392], ["Ga", 0.0, 0.5, 0.3529], ["Ga", 0.1667, 0.8333, 0.3529], ["Ga", 0.0, 0.0, 0.3529], ["Ga", 0.1667, 0.3333, 0.3529], ["Ga", 0.3333, 0.6667, 0.3529], ["Ga", 0.3333, 0.1667, 0.3529], ["Ga", 0.5, 0.5, 0.3529], ["Ga", 0.6667, 0.8333, 0.3529], ["Ga", 0.5, 0.0, 0.3529], ["Ga", 0.6667, 0.3333, 0.3529], ["Ga", 0.8333, 0.6667, 0.3529], ["Ga", 0.8333, 0.1667, 0.3529], ["N", 0.1667, 0.6667, 0.3401], ["N", 0.3333, 1.0, 0.3401], ["N", 0.1667, 0.1667, 0.3401], ["N", 0.3333, 0.5, 0.3401], ["N", 0.5, 0.8333, 0.3401], ["N", 0.5, 0.3333, 0.3401], ["N", 0.6667, 0.6667, 0.3401], ["N", 0.8333, 1.0, 0.3401], ["N", 0.6667, 0.1667, 0.3401], ["N", 0.8333, 0.5, 0.3401], ["N", 0.0, 0.8333, 0.3401], ["N", 1.0, 0.3333, 0.3401], ["H", 0.3333, 1.0, 0.3197], ["H", 0.1667, 0.1667, 0.3197], ["H", 0.3333, 0.5, 0.3197], ["H", 0.5, 0.8333, 0.3197], ["H", 0.6667, 0.6667, 0.3197], ["H", 0.6667, 0.1667, 0.3197], ["H", 0.8333, 0.5, 0.3197], ["H", 0.0, 0.8333, 0.3197], ["H", 1.0, 0.3333, 0.3197], ["Ga", 0.9986, 0.5007, 0.9984], ["Ga", 0.1666, 0.8361, 0.9976], ["Ga", 0.9985, 0.9991, 0.0008], ["Ga", 0.1669, 0.3355, 0.0003], ["Ga", 0.3348, 0.6717, 0.9979], ["Ga", 0.3303, 0.1655, 0.0032], ["Ga", 0.5011, 0.5031, 0.0023], ["Ga", 0.6622, 0.8335, 0.9992], ["Ga", 0.4998, 0.9988, 0.0008], ["Ga", 0.6635, 0.3343, 0.0023], ["Ga", 0.8335, 0.6687, 0.9997], ["Ga", 0.8338, 0.1689, 0.0027], ["N", 0.1652, 0.6677, 0.011], ["N", 0.333, 0.9988, 0.013], ["N", 0.1633, 0.1664, 0.0133], ["N", 0.3326, 0.505, 0.0129], ["N", 0.4996, 0.834, 0.0129], ["N", 0.4985, 0.3334, 0.0145], ["N", 0.6684, 0.6722, 0.0128], ["N", 0.8303, 0.9989, 0.0127], ["N", 0.6654, 0.1667, 0.0137], ["N", 0.8327, 0.5009, 0.0125], ["N", 0.001, 0.8346, 0.013], ["N", 0.0012, 0.3363, 0.013], ["Ga", 0.1666, 0.667, 0.0506], ["Ga", 0.3327, 0.9987, 0.0519], ["Ga", 0.1657, 0.1667, 0.0522], ["Ga", 0.3329, 0.5013, 0.0517], ["Ga", 0.4997, 0.8328, 0.0518], ["Ga", 0.5001, 0.3336, 0.0529], ["Ga", 0.6677, 0.6682, 0.0518], ["Ga", 0.8326, 0.999, 0.0519], ["Ga", 0.666, 0.1662, 0.0524], ["Ga", 0.8342, 0.5008, 0.0517], ["Ga", 0.0007, 0.8333, 0.0516], ["Ga", 0.001, 0.3348, 0.0519], ["N", 0.0, 0.5, 0.0647], ["N", 0.1667, 0.8333, 0.0647], ["N", 0.0, 0.0, 0.0647], ["N", 0.1667, 0.3333, 0.0647], ["N", 0.3333, 0.6667, 0.0647], ["N", 0.3333, 0.1667, 0.0647], ["N", 0.5, 0.5, 0.0647], ["N", 0.6667, 0.8333, 0.0647], ["N", 0.5, 0.0, 0.0647], ["N", 0.6667, 0.3333, 0.0647], ["N", 0.8333, 0.6667, 0.0647], ["N", 0.8333, 0.1667, 0.0647], ["Ga", 0.0, 0.5, 0.1037], ["Ga", 0.1667, 0.8333, 0.1037], ["Ga", 0.0, 0.0, 0.1037], ["Ga", 0.1667, 0.3333, 0.1037], ["Ga", 0.3333, 0.6667, 0.1037], ["Ga", 0.3333, 0.1667, 0.1037], ["Ga", 0.5, 0.5, 0.1037], ["Ga", 0.6667, 0.8333, 0.1037], ["Ga", 0.5, 0.0, 0.1037], ["Ga", 0.6667, 0.3333, 0.1037], ["Ga", 0.8333, 0.6667, 0.1037], ["Ga", 0.8333, 0.1667, 0.1037], ["N", 0.1667, 0.6667, 0.1165], ["N", 0.3333, 1.0, 0.1165], ["N", 0.1667, 0.1667, 0.1165], ["N", 0.3333, 0.5, 0.1165], ["N", 0.5, 0.8333, 0.1165], ["N", 0.5, 0.3333, 0.1165], ["N", 0.6667, 0.6667, 0.1165], ["N", 0.8333, 1.0, 0.1165], ["N", 0.6667, 0.1667, 0.1165], ["N", 0.8333, 0.5, 0.1165], ["N", 0.0, 0.8333, 0.1165], ["N", 1.0, 0.3333, 0.1165], ["Ga", 0.1667, 0.6667, 0.1556], ["Ga", 0.3333, 1.0, 0.1556], ["Ga", 0.1667, 0.1667, 0.1556], ["Ga", 0.3333, 0.5, 0.1556], ["Ga", 0.5, 0.8333, 0.1556], ["Ga", 0.5, 0.3333, 0.1556], ["Ga", 0.6667, 0.6667, 0.1556], ["Ga", 0.8333, 1.0, 0.1556], ["Ga", 0.6667, 0.1667, 0.1556], ["Ga", 0.8333, 0.5, 0.1556], ["Ga", 0.0, 0.8333, 0.1556], ["Ga", 1.0, 0.3333, 0.1556], ["N", 0.0, 0.5, 0.1684], ["N", 0.1667, 0.8333, 0.1684], ["N", 0.0, 0.0, 0.1684], ["N", 0.1667, 0.3333, 0.1684], ["N", 0.3333, 0.6667, 0.1684], ["N", 0.3333, 0.1667, 0.1684], ["N", 0.5, 0.5, 0.1684], ["N", 0.6667, 0.8333, 0.1684], ["N", 0.5, 0.0, 0.1684], ["N", 0.6667, 0.3333, 0.1684], ["N", 0.8333, 0.6667, 0.1684], ["N", 0.8333, 0.1667, 0.1684], ["Ga", 0.0, 0.5, 0.2075], ["Ga", 0.1667, 0.8333, 0.2075], ["Ga", 0.0, 0.0, 0.2075], ["Ga", 0.1667, 0.3333, 0.2075], ["Ga", 0.3333, 0.6667, 0.2075], ["Ga", 0.3333, 0.1667, 0.2075], ["Ga", 0.5, 0.5, 0.2075], ["Ga", 0.6667, 0.8333, 0.2075], ["Ga", 0.5, 0.0, 0.2075], ["Ga", 0.6667, 0.3333, 0.2075], ["Ga", 0.8333, 0.6667, 0.2075], ["Ga", 0.8333, 0.1667, 0.2075], ["N", 0.1667, 0.6667, 0.2203], ["N", 0.3333, 1.0, 0.2203], ["N", 0.1667, 0.1667, 0.2203], ["N", 0.3333, 0.5, 0.2203], ["N", 0.5, 0.8333, 0.2203], ["N", 0.5, 0.3333, 0.2203], ["N", 0.6667, 0.6667, 0.2203], ["N", 0.8333, 1.0, 0.2203], ["N", 0.6667, 0.1667, 0.2203], ["N", 0.8333, 0.5, 0.2203], ["N", 0.0, 0.8333, 0.2203], ["N", 1.0, 0.3333, 0.2203], ["H", 0.3333, 1.0, 0.2406], ["H", 0.1667, 0.1667, 0.2406], ["H", 0.3333, 0.5, 0.2406], ["H", 0.5, 0.8333, 0.2406], ["H", 0.6667, 0.6667, 0.2406], ["H", 0.6667, 0.1667, 0.2406], ["H", 0.8333, 0.5, 0.2406], ["H", 0.0, 0.8333, 0.2406], ["H", 1.0, 0.3333, 0.2406], ["O", 0.6571, 0.3535, 0.5986], ["Ga", 0.5989, 0.0139, 0.7347], ["Ga", 0.5998, 0.1778, 0.8972], ["O", 0.7653, 0.74, 0.8491], ["O", 0.9792, 0.4705, 0.9615], ["Ga", 0.2072, 0.2366, 0.7207], ["Ba", 0.8056, 0.9572, 0.687], ["O", 0.5001, 0.9657, 0.9104], ["O", 0.6973, 0.1076, 0.8737], ["O", 0.9704, 0.9826, 0.9636], ["Ba", 0.2319, 0.963, 0.8952], ["Ga", 0.9947, 0.8306, 0.9486], ["Ga", 0.7723, 0.5622, 0.6694], ["O", 0.2982, 0.3815, 0.7456], ["O", 0.5351, 0.5156, 0.8771], ["Ba", 0.8961, 0.2951, 0.7324], ["Ba", 0.5828, 0.6849, 0.63], ["O", 0.5192, 0.0004, 0.5969], ["Ba", 0.1964, 0.5039, 0.9288], ["O", 0.4239, 0.9905, 0.8566], ["Ga", 0.8461, 0.1751, 0.8979], ["O", 0.6249, 0.2062, 0.8157], ["O", 0.0931, 0.514, 0.759], ["O", 0.3762, 0.6441, 0.5979], ["O", 0.3589, 0.1729, 0.8211], ["O", 0.9719, 0.4954, 0.5947], ["O", 0.5037, 0.5738, 0.7091], ["O", 0.3758, 0.6335, 0.7904], ["O", 0.6451, 0.873, 0.7321], ["O", 0.8074, 0.4643, 0.695], ["Ba", 0.4458, 0.1561, 0.7702], ["Ga", 0.1726, 0.0781, 0.8285], ["O", 0.3349, 0.1221, 0.5939], ["O", 0.1592, 0.857, 0.9616], ["O", 0.0921, 0.1926, 0.8368], ["O", 0.2542, 0.2043, 0.8793], ["Ga", 0.3486, 0.3403, 0.9531], ["Ga", 0.5426, 0.6441, 0.797], ["O", 0.1036, 0.9243, 0.85], ["Ba", 0.7448, 0.2546, 0.6562], ["Ba", 0.3682, 0.8308, 0.8117], ["O", 0.0594, 0.2342, 0.7023], ["O", 0.0174, 0.2969, 0.8863], ["O", 0.5056, 0.491, 0.9666], ["Ba", 0.8033, 0.1003, 0.8032], ["O", 0.4949, 0.7761, 0.8563], ["Ga", 0.4373, 0.4497, 0.6819], ["O", 0.7771, 0.2802, 0.9153], ["O", 0.1134, 0.6714, 0.8143], ["O", 0.0953, 0.1304, 0.6467], ["Ba", 0.8122, 0.5823, 0.7361], ["Ga", 0.4316, 0.3261, 0.8914], ["O", 0.8186, 0.7465, 0.6696], ["Ba", 0.1987, 0.3631, 0.7927], ["Ga", 0.3572, 0.9869, 0.6117], ["Ga", 0.4895, 0.8431, 0.9406], ["Ga", 0.0409, 0.0286, 0.7616], ["O", 0.8396, 0.6805, 0.9635], ["Ba", 0.9095, 0.9378, 0.8741], ["O", 0.6559, 0.306, 0.9648], ["Ba", 0.0178, 0.8627, 0.6306], ["O", 0.2584, 0.4942, 0.8689], ["O", 0.4963, 0.0011, 0.9632], ["Ba", 0.9213, 0.7619, 0.8093], ["Ga", 0.6774, 0.9963, 0.6105], ["O", 0.7805, 0.4936, 0.8418], ["Ba", 0.3461, 0.6644, 0.7377], ["Ga", 0.5294, 0.9279, 0.8753], ["Ga", 0.166, 0.2989, 0.8674], ["Ga", 0.4911, 0.1681, 0.8413], ["Ga", 0.6511, 0.5548, 0.8465], ["O", 0.2923, 0.45, 0.662], ["O", 0.1082, 0.0118, 0.7943], ["O", 0.6645, 0.1099, 0.7028], ["Ga", 0.4413, 0.6213, 0.8778], ["O", 0.1874, 0.3349, 0.9639], ["O", 0.8193, 0.6663, 0.5973], ["O", 0.1817, 0.0769, 0.7367], ["O", 0.5633, 0.357, 0.7407], ["Ga", 0.4851, 0.1533, 0.9524], ["O", 0.9395, 0.3766, 0.8142], ["Ba", 0.163, 0.5556, 0.6267], ["O", 0.3781, 0.3995, 0.919], ["O", 0.5329, 0.507, 0.8178], ["Ga", 0.1189, 0.2814, 0.6672], ["O", 0.8234, 0.0219, 0.9151], ["O", 0.8936, 0.8478, 0.7543], ["O", 0.4699, 0.1964, 0.918], ["O", 0.683, 0.8518, 0.5943], ["O", 0.836, 0.1589, 0.5987], ["O", 0.4073, 0.9292, 0.7393], ["O", 0.4646, 0.7047, 0.9119], ["O", 0.1637, 0.3284, 0.5987], ["Ga", 0.8235, 0.508, 0.6079], ["Ga", 0.7159, 0.8165, 0.7583], ["Ba", 0.3611, 0.2767, 0.629], ["O", 0.6567, 0.8578, 0.9605], ["Ga", 0.4878, 0.4663, 0.7388], ["O", 0.8735, 0.5347, 0.6428], ["O", 0.5531, 0.2764, 0.8722], ["O", 0.3515, 0.7006, 0.9614], ["O", 0.8401, 0.5075, 0.7841], ["O", 0.3446, 0.1791, 0.9659], ["Ga", 0.831, 0.0117, 0.9507], ["Ba", 0.3936, 0.0707, 0.6961], ["Ba", 0.6541, 0.6333, 0.9283], ["O", 0.3333, 0.2664, 0.6933], ["O", 0.9863, 0.1596, 0.7652], ["O", 0.9974, 0.0229, 0.5977], ["O", 0.9876, 0.2923, 0.6457], ["O", 0.6841, 0.8325, 0.7945], ["O", 0.577, 0.4645, 0.6592], ["Ba", 0.0208, 0.522, 0.8571], ["O", 0.1995, 0.8266, 0.5991], ["O", 0.9764, 0.8286, 0.9128], ["Ga", 0.8182, 0.3186, 0.9514], ["O", 0.6812, 0.1297, 0.7634], ["Ga", 0.011, 0.1792, 0.6161], ["Ga", 0.022, 0.5337, 0.7895], ["Ga", 0.7677, 0.3854, 0.8128], ["O", 0.5982, 0.6188, 0.7617], ["O", 0.3562, 0.0295, 0.6465], ["O", 0.8342, 0.1683, 0.965], ["O", 0.6791, 0.9653, 0.6458]]}, "definitions": "The barrier for holes is the channel's valence edge less the insulator's, and that for electrons is the insulator's conduction edge less the channel's. By our own rule, the glass's valence edge passes over one filled level for every 20 anions, which in oxides usually puts it 0.2 to 0.7 eV under the highest, and with nitrogen can put it further. Its conduction edge passes over up to as many empty levels that are spread over fewer than ten atoms.", "run_times": ["r²SCAN and HSE06 on the channel's crystal (4 atoms): 11 s on 16 vCPUs (Intel Xeon).", "melt, quench and vibrations of the glass with PET-MAD, 6 runs (108 atoms): 1,372 to 1,955 s each on 4 vCPUs (AMD EPYC).", "r²SCAN relaxation of the glass in the DFT code, 6 runs (108 atoms): 368 to 705 s each on 16 vCPUs (Intel Xeon).", "levels of the glass in the DFT code, once with HSE06 and twice with dielectric-dependent PBE0, 6 runs (108 atoms): 578 to 1,204 s each on 16 vCPUs (Intel Xeon).", "melt and quench of the insulator on the channel with PET-MAD, 10 runs (292 atoms): 1,110 to 1,797 s each on 16 vCPUs (AMD EPYC, Intel Xeon).", "r²SCAN relaxation of the stack in the DFT code, 10 runs (382 atoms): 435 to 1,446 s each on 16 vCPUs (Intel Xeon)."]}